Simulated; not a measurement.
{"formula": "YNi2Ge", "space_group": "R-3m", "property": "optical response and colour of a metal", "method": {"name": "r²SCAN", "program": "dft", "known_error": "In our tests on 21 metals, its reflectance near 633 nm missed the measured one by 4 percentage points in the median, but by 19 to 28 in copper, TiN and AuAl₂, and in an earlier test by 38 in VN."}, "notes": ["The spectrum is that of independent particles, without local fields or spin–orbit coupling. The free electrons' damping isn't calculated, but taken as 0.1 eV. The transitions between bands are smeared by 0.1 eV, and their lifetimes, which would smooth peaks and dips, are left out.", "A reflectance is a flat surface's at normal incidence, and the colour is that of its mirror reflection in daylight. They and ε are means over polarisations. The film is free-standing and has that mean ε, and the sunlight is AM1.5G. The sphere is far smaller than the wavelength, and a value for a range is a mean over photon energy.", "The lowest plasmon is taken as the first energy at which ε₁ rises through zero with an ε₂ under 2, or under 5 if that zero is sharp. The strongest peak of energy loss can lie far higher. Over 8 eV ε₁ often grazes zero, so the plasmon can be many eV wide, and another zero could have counted. Its energy hasn't been tested against measurement."], "caution": "The crystal's structure or ground state is in some doubt; see the notes after the results.", "structure": {"cell": {"a": 4.043, "c": 13.976}, "sites": [["Y", "3a", 0, 0, 0], ["Ni", "6c", 0, 0, 0.1996], ["Ge", "3b", 0, 0, 0.5]], "relaxed_in": "r²SCAN", "starting_structure": "a guess, made by putting other elements into a known structure and scaling its cell"}, "values": {"unscreened_plasma_energy_of_free_electrons_eV": 5.67, "least_unscreened_plasma_energy_over_polarisations_eV": 4.14, "polarisation_of_plasmon_and_onset": "across c", "lowest_plasmon_eV": 14.37, "interband_onset_eV": null, "reflectance_percent": {"450 nm": 44, "550 nm": 54, "633 nm": 61, "650 nm": 61}, "permittivity_at_633_nm": {"ε1": -6.7, "ε2": 14}, "interband_ε2": {"0.5 eV": 52, "0.75 eV": 24, "1 eV": 12, "1.25 eV": 11, "1.5 eV": 15, "2 eV": 13, "3 eV": 7.4, "5 eV": 7.9}, "plasmonic_quality_−ε1/ε2_at_633_nm": 0.47, "colour_CIELAB": {"L*": 79, "a*": 3, "b*": 10, "C*": 10}, "sunlight_absorbed_by_an_opaque_piece_percent": 38, "daylight_through_a_10_nm_film_percent": 37, "width_of_hyperbolic_range_eV": 0.0, "absorption_of_a_small_sphere_in_water_um2_per_um3": {"400 to 700 nm": 27, "700 to 1350 nm": 6.7}, "mean_interband_ε2_from_800_to_2500_nm": 20}, "ground_state": {"method": "r²SCAN", "program": "dft", "energy_above_hull_meV_per_atom": 86, "magnetic_order": "none"}, "notes_on_the_results": {"notes": ["The free electrons' plasma energy is 5.67 eV (6.3 across c and 4.1 along c). The plasmon is given for light polarised across c, where the crystal conducts best. That polarisation's ε₁ first rises through zero at 3.50 eV, but with an ε₂ of 6.0 that is too damped to count as a plasmon. The lowest zero that is sharp, or has little loss, is the plasmon at 14.37 eV.", "Up to 8 eV, the mean ε₂ of the transitions between bands has local peaks of 17 at 1.7 eV, 8.0 at 5.0 eV and 7.7 at 7.0 eV. For light polarised across c, the ε₂ of the transitions between bands is already over 1 at 0.3 eV, the lowest energy that is looked at, so no onset is given. A clear window, in which it stays under 1 just above the plasmon, is looked for only where the plasmon lies under 5 eV.", "At 633 nm, depending on the polarisation, it reflects 61% across c and 59% along c, a contrast of 2 points.", "The absorption of a small sphere of it in water has no strong, clear peak between 0.5 and 5 eV. The sphere's plasmon needs ε₁ near −3.5 and a small ε₂.", "From 5.05 eV to 6.03 eV, ε₁ is negative for one polarisation and positive for another, and that is the widest of several such stretches. But to count as hyperbolic it has to be larger in size than ε₂ in both, and no such range is 0.05 eV wide. Within that stretch it comes nearest at 5.47 eV, where ε is −1.8 + 6.1i across c and 1.5 + 5.1i along c.", "The remaining notes are on the crystal's structure and ground state.", "Another structure of this formula, one built by analogy with a form of YPd₂Ge, in space group Pnma, lies 47 meV per atom below the crystal."]}, "run_times": {"this_property": ["r²SCAN single point with independent-particle optics (4 atoms, 11×11×11 k-mesh, 68 bands, k·p interpolation between the k-points): 39 s on 4 vCPUs (AMD EPYC)."]}}